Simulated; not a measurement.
{"material": "amorphous SiO₂/largely crystalline HfO₂ with an oxide layer of 75% Th and 25% Ba", "family": "dipole layers between amorphous silica and largely crystalline hafnia", "design": {"dopant": "Th", "codopant": "Ba", "share": 25}, "added_cations_1e14_per_cm2": {"Ba": 1.81, "Th": 5.44}, "method": "Learned potentials made this structure. NEP89 quenched the two films, and PET-MAD relaxed them, and then, with every mass set to 25 u, melted the middle of the stack at 5000 K, held it at 3200 K for 4.5 ps, cooled it to 1400 K in 9 ps and then to 100 K, and relaxed it. r²SCAN at 500 eV (PAW, Γ point, dipole correction) then relaxed it for up to 12 steps, towards 0.12 eV/Å. Atoms tagged 0 stayed where the potentials put them, and those tagged 2 moved as one body. The undoped stacks' and crystalline oxides' values were calculated beforehand in the DFT code, with the same PAW files. A threshold shift is the vacuum step of a blank, which is the same stack with a layer of HfO₂, less this stack's.", "check_against_measurements": "This method missed its check: for six elements, differences between mean shifts were 0.32 V off, where 0.25 was allowed and predicting no change gives 0.44. That supports a large change's direction, and not its size. The other quantities are unchecked. No measured shift was compared for Ba. No measured shift was compared for Th.", "limits": "There is no silicon channel, gate metal or fixed charge, and the layer was put at the interface by hand. The potentials have no explicit long-range electrostatics. PET-MAD's energies favour large dipoles more than r²SCAN's do, so it probably exaggerates differences between layers. The slab's free faces can set its gap. The melt's height is fixed by an assumed volume for each oxide, which the added thickness mostly repeats.", "note": "This is one small glass. Its step scatters from glass to glass by 0.6 to 1.2 V, depending on the layer, so only the mean of many is a prediction. A state's shares are as the DFT code divides it among the atoms, and another division would give other shares.", "zero_of_the_shifts": "The blank only adds HfO₂ to HfO₂, which should shift nothing, yet its vacuum step lies 0.26 ± 0.05 V from that of the stack with no layer, for an unknown cause. So the zero of these shifts is unsure by about that much, and those from the blank were mostly more negative than the measured ones.", "threshold_shift_of_all_cells_V": {"mean": -0.793, "standard_error": 0.072, "cells": 128, "mean_from_the_stack_with_no_layer": -0.529}, "r2SCAN": {"vacuum_step_hafnia_less_silica_eV": -0.973, "slab_gap_eV": 4.502, "highest_filled_state_shares": {"O": 0.95, "Si": 0.0, "Hf": 0.05, "Ba": 0.0, "Th": 0.0}, "lowest_empty_state_shares": {"O": 0.39, "Si": 0.0, "Hf": 0.61, "Ba": 0.0, "Th": 0.0}, "threshold_shift_V": -0.392, "largest_force_left_eV_per_angstrom": 0.119, "dopants": {"Ba": {"effective_coordination_number": 4.63, "oxygen_bond_angstrom": 2.703, "share_of_its_oxygens_on_Si": 0.8, "share_of_its_oxygens_on_Hf": 0.4}, "Th": {"effective_coordination_number": 5.67, "oxygen_bond_angstrom": 2.336, "share_of_its_oxygens_on_Si": 0.38, "share_of_its_oxygens_on_Hf": 0.62}}, "Si_O_Si_bridges": 39, "oxygens_on_one_Si": 18, "O_O_bonds": 0}, "structure_from_the_learned_potentials": {"cell_angstrom": [10.5, 10.5, 30.0], "elements": "O O O O O Si Si O Si Si Si Si O O O O O O Si O O O Si O Si Si O Si Si O O O O O O Si O O O O Si O O O O Si Si Si O O O Si Si Si O O O O O O O Si O O O Si O O Si Si O O Hf O O O Hf Hf O O O O Hf O O Hf O O Hf O Hf O O O Hf O O O O O Hf Hf O O O O O O O Hf O O O O O O O Hf Hf Hf Hf O O O O O Hf O O Hf Hf O O Hf Hf O O Hf Hf O Hf Hf O O Ba O Th Th O O O Th Th O O Ba O O O Th Th O O O O O", "tags": "0001110111010010110000111011001110100011000101001010110000100111100011111221121121211121112222111222211222222112111211222111222222121121121112211111111111111111111111", "positions_angstrom": [[0.65, 7.372, 8.782], [7.923, 1.244, 9.01], [8.606, 9.774, 5.997], [2.205, 2.792, 13.16], [4.652, 6.739, 13.415], [8.025, 6.484, 10.116], [7.054, 9.508, 6.44], [1.823, 4.295, 15.626], [8.224, 2.799, 9.341], [3.574, 5.557, 13.046], [3.577, 5.791, 7.372], [2.217, 8.745, 15.499], [9.646, 9.429, 8.305], [1.666, 3.479, 5.445], [8.895, 7.865, 10.307], [0.365, 2.667, 7.544], [9.734, 3.861, 12.441], [2.086, 5.894, 13.656], [6.63, 6.561, 7.175], [2.725, 1.775, 7.067], [2.504, 6.864, 6.773], [7.392, 6.573, 8.62], [2.832, 2.134, 11.822], [3.067, 9.401, 10.357], [5.738, 0.829, 11.947], [6.426, 0.661, 8.748], [5.835, 0.426, 10.288], [10.125, 4.168, 10.89], [10.016, 9.482, 6.737], [9.395, 3.806, 5.673], [9.708, 2.857, 10.03], [1.078, 4.766, 10.606], [3.466, 9.08, 14.555], [0.58, 0.2, 6.554], [5.09, 8.78, 16.921], [1.262, 1.297, 7.557], [8.175, 3.65, 7.986], [7.003, 2.709, 5.746], [7.093, 3.417, 10.302], [3.431, 5.67, 11.396], [0.353, 3.848, 6.397], [1.536, 0.612, 8.985], [5.041, 6.431, 7.464], [7.432, 9.926, 16.164], [3.737, 4.37, 6.627], [1.46, 5.805, 15.193], [5.783, 1.675, 6.056], [3.136, 2.977, 6.062], [9.106, 5.312, 10.362], [4.432, 2.27, 5.329], [4.252, 1.459, 12.172], [7.929, 3.869, 6.399], [2.649, 4.749, 10.279], [1.781, 10.29, 10.357], [6.676, 9.743, 8.013], [6.801, 7.912, 6.27], [5.627, 1.62, 7.69], [6.175, 0.134, 5.614], [4.361, 4.229, 13.527], [0.434, 5.36, 7.014], [0.163, 8.031, 6.32], [10.174, 8.485, 9.508], [1.744, 0.988, 11.471], [6.909, 6.269, 11.234], [6.56, 7.944, 14.712], [0.928, 6.899, 7.226], [2.892, 5.455, 8.804], [7.207, 5.324, 6.288], [5.869, 6.482, 14.545], [9.202, 5.052, 16.277], [3.087, 3.205, 10.573], [8.934, 3.765, 15.292], [5.336, 9.609, 15.002], [1.51, 0.251, 22.658], [10.255, 8.356, 24.669], [6.764, 6.66, 21.096], [8.438, 5.693, 20.386], [3.258, 1.668, 23.142], [5.871, 9.961, 12.848], [10.0, 9.673, 20.58], [6.759, 0.298, 24.613], [1.832, 9.112, 19.705], [10.256, 6.916, 23.145], [2.077, 1.512, 15.692], [10.214, 1.898, 16.806], [10.371, 2.935, 18.833], [5.006, 8.031, 22.855], [7.155, 9.899, 19.432], [1.362, 0.314, 20.572], [4.734, 1.137, 18.723], [5.007, 9.504, 24.244], [8.518, 5.502, 22.659], [3.257, 0.299, 24.615], [8.504, 8.028, 22.857], [0.892, 0.253, 16.942], [3.237, 1.216, 20.909], [4.14, 3.709, 17.493], [6.753, 8.357, 24.671], [5.007, 2.782, 22.852], [6.758, 5.547, 24.614], [5.007, 4.254, 24.242], [1.338, 5.448, 20.479], [2.479, 9.419, 16.991], [10.26, 5.548, 24.619], [3.257, 5.549, 24.617], [3.258, 8.358, 24.669], [8.518, 0.251, 22.659], [1.509, 5.501, 22.66], [10.259, 0.296, 24.617], [6.068, 4.864, 17.412], [10.318, 1.668, 20.917], [8.508, 2.78, 22.857], [3.256, 6.372, 20.812], [4.692, 8.893, 19.912], [4.508, 3.734, 20.304], [1.506, 8.029, 22.858], [5.17, 6.397, 18.613], [10.447, 8.183, 19.311], [3.256, 6.919, 23.144], [6.755, 6.918, 23.145], [1.508, 9.504, 24.244], [1.447, 1.299, 18.715], [5.191, 5.902, 15.899], [10.296, 6.796, 21.022], [5.012, 0.255, 22.658], [10.259, 3.107, 24.666], [8.508, 9.503, 24.244], [6.756, 3.108, 24.668], [1.51, 2.779, 22.855], [1.51, 4.253, 24.244], [8.487, 0.595, 20.417], [3.26, 3.107, 24.668], [6.756, 1.397, 21.075], [5.153, 5.551, 20.509], [6.756, 1.67, 23.143], [9.954, 4.344, 20.304], [10.322, 5.978, 15.412], [8.511, 4.253, 24.243], [5.193, 0.226, 20.377], [8.644, 1.818, 18.817], [3.487, 2.653, 19.086], [10.259, 1.666, 23.142], [5.008, 5.504, 22.658], [9.867, 4.45, 17.627], [4.963, 8.135, 10.989], [5.302, 1.054, 15.302], [0.317, 2.633, 14.454], [7.274, 4.075, 12.387], [2.125, 7.133, 15.903], [0.797, 9.436, 15.14], [0.432, 9.361, 10.632], [7.05, 8.38, 17.792], [3.937, 2.829, 15.343], [6.983, 5.475, 13.983], [7.832, 5.846, 16.723], [8.94, 9.148, 13.894], [6.974, 4.729, 19.348], [1.759, 3.767, 19.456], [6.788, 1.905, 12.52], [7.891, 1.639, 16.335], [3.396, 7.884, 18.5], [6.418, 3.252, 16.327], [1.309, 6.668, 18.882], [10.071, 9.424, 17.762], [9.196, 1.107, 14.481], [8.66, 7.196, 19.036]]}, "structure_after_r2SCAN": {"cell_angstrom": [10.5, 10.5, 30.0], "elements": "O O O O O Si Si O Si Si Si Si O O O O O O Si O O O Si O Si Si O Si Si O O O O O O Si O O O O Si O O O O Si Si Si O O O Si Si Si O O O O O O O Si O O O Si O O Si Si O O Hf O O O Hf Hf O O O O Hf O O Hf O O Hf O Hf O O O Hf O O O O O Hf Hf O O O O O O O Hf O O O O O O O Hf Hf Hf Hf O O O O O Hf O O Hf Hf O O Hf Hf O O Hf Hf O Hf Hf O O Ba O Th Th O O O Th Th O O Ba O O O Th Th O O O O O", "tags": "0001110111010010110000111011001110100011000101001010110000100111100011111221121121211121112222111222211222222112111211222111222222121121121112211111111111111111111111", "positions_angstrom": [[0.65, 7.372, 8.782], [7.923, 1.244, 9.01], [8.606, 9.774, 5.997], [2.319, 3.04, 12.96], [4.774, 6.944, 13.159], [8.123, 6.466, 10.063], [7.054, 9.508, 6.44], [1.818, 4.5, 15.438], [8.249, 2.8, 9.346], [3.723, 5.714, 12.876], [3.577, 5.791, 7.372], [2.197, 8.958, 15.188], [9.646, 9.429, 8.305], [1.666, 3.479, 5.445], [8.914, 7.893, 10.306], [0.365, 2.667, 7.544], [9.667, 4.023, 12.302], [2.235, 6.04, 13.481], [6.63, 6.561, 7.175], [2.725, 1.775, 7.067], [2.504, 6.864, 6.773], [7.392, 6.573, 8.62], [2.915, 2.206, 11.718], [3.112, 9.416, 10.324], [5.776, 0.858, 11.881], [6.426, 0.661, 8.748], [5.796, 0.458, 10.24], [10.142, 4.222, 10.76], [10.016, 9.482, 6.737], [9.395, 3.806, 5.673], [9.756, 2.851, 9.982], [1.162, 4.701, 10.647], [3.444, 9.263, 14.245], [0.58, 0.2, 6.554], [4.986, 8.998, 16.633], [1.262, 1.297, 7.557], [8.175, 3.65, 7.986], [7.003, 2.709, 5.746], [7.185, 3.469, 10.336], [3.532, 5.726, 11.249], [0.353, 3.848, 6.397], [1.536, 0.612, 8.985], [5.041, 6.431, 7.464], [7.338, 10.187, 15.895], [3.737, 4.37, 6.627], [1.495, 6.004, 14.971], [5.783, 1.675, 6.056], [3.136, 2.977, 6.062], [9.304, 5.387, 10.031], [4.432, 2.27, 5.329], [4.332, 1.567, 12.151], [7.929, 3.869, 6.399], [2.708, 4.736, 10.243], [1.827, 10.306, 10.357], [6.676, 9.743, 8.013], [6.801, 7.912, 6.27], [5.627, 1.62, 7.69], [6.175, 0.134, 5.614], [4.592, 4.405, 13.307], [0.434, 5.36, 7.014], [0.163, 8.031, 6.32], [10.201, 8.504, 9.512], [1.834, 1.025, 11.458], [7.043, 6.2, 11.192], [6.605, 8.162, 14.632], [0.928, 6.899, 7.226], [2.892, 5.455, 8.804], [7.207, 5.324, 6.288], [5.953, 6.715, 14.336], [9.156, 5.297, 15.949], [3.212, 3.199, 10.426], [8.864, 3.982, 14.998], [5.308, 9.8, 14.76], [1.5, 0.615, 22.238], [10.245, 8.72, 24.249], [6.763, 7.007, 20.679], [8.425, 5.995, 19.995], [3.248, 2.032, 22.722], [5.885, 9.944, 12.676], [9.985, 10.005, 20.188], [6.749, 0.662, 24.193], [1.805, 9.391, 19.345], [10.246, 7.28, 22.725], [2.039, 1.716, 15.325], [10.252, 2.25, 16.552], [10.392, 3.22, 18.475], [4.996, 8.395, 22.435], [7.142, 10.228, 19.082], [1.347, 0.611, 20.163], [4.74, 1.455, 18.336], [4.997, 9.868, 23.824], [8.508, 5.867, 22.239], [3.247, 0.663, 24.195], [8.494, 8.393, 22.437], [0.843, 0.516, 16.534], [3.224, 1.547, 20.514], [4.143, 3.97, 17.179], [6.743, 8.721, 24.251], [4.997, 3.146, 22.432], [6.748, 5.911, 24.194], [4.997, 4.618, 23.822], [1.304, 5.767, 20.072], [2.423, 9.685, 16.664], [10.25, 5.912, 24.199], [3.247, 5.913, 24.196], [3.248, 8.723, 24.249], [8.508, 0.615, 22.239], [1.499, 5.865, 22.24], [10.249, 0.661, 24.196], [6.019, 5.054, 17.088], [10.319, 2.003, 20.492], [8.497, 3.144, 22.436], [3.241, 6.712, 20.381], [4.723, 9.199, 19.494], [4.448, 4.059, 19.96], [1.496, 8.393, 22.438], [5.175, 6.68, 18.236], [10.41, 8.506, 18.922], [3.246, 7.283, 22.724], [6.745, 7.282, 22.725], [1.497, 9.868, 23.824], [1.478, 1.566, 18.33], [5.154, 6.104, 15.601], [10.279, 7.143, 20.621], [5.002, 0.619, 22.238], [10.249, 3.471, 24.246], [8.498, 9.867, 23.824], [6.745, 3.472, 24.248], [1.5, 3.144, 22.435], [1.5, 4.617, 23.824], [8.461, 0.922, 20.029], [3.249, 3.471, 24.248], [6.745, 1.761, 20.667], [5.15, 5.859, 20.125], [6.746, 2.034, 22.723], [9.96, 4.675, 19.946], [10.332, 6.161, 15.061], [8.5, 4.617, 23.823], [5.219, 0.528, 19.966], [8.593, 2.154, 18.446], [3.452, 2.937, 18.772], [10.248, 2.03, 22.722], [4.998, 5.868, 22.238], [9.836, 4.756, 17.309], [5.089, 8.139, 10.701], [5.276, 1.24, 15.013], [0.336, 2.935, 14.21], [7.202, 4.112, 12.458], [2.118, 7.358, 15.663], [0.772, 9.604, 14.802], [0.469, 9.385, 10.63], [6.957, 8.596, 17.489], [3.954, 2.978, 15.081], [7.131, 5.787, 13.812], [7.793, 6.075, 16.416], [8.911, 9.37, 13.601], [6.94, 4.988, 19.03], [1.744, 4.09, 19.046], [6.898, 1.845, 12.463], [7.901, 1.848, 16.113], [3.346, 8.14, 18.167], [6.377, 3.476, 15.941], [1.251, 6.968, 18.476], [9.986, 9.757, 17.394], [9.344, 1.266, 14.381], [8.648, 7.489, 18.644]]}, "run_times": ["melt and quench of 2 cells with the learned potential PET-MAD, 64 runs (166 atoms): 2,287 to 4,981 s each on 4 vCPUs (AMD EPYC, Intel Xeon).", "r²SCAN relaxation, 128 runs (166 atoms): 161 to 1,592 s each on 16 vCPUs (AMD EPYC, Intel Xeon).", "HSE06 single point, 4 runs (166 atoms): 442 to 631 s each on 16 vCPUs (AMD EPYC)."]}